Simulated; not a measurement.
{"material": "amorphous Sb₃₁As₁₂Se₅₂Te₅", "family": "infrared chalcogenide glasses", "design": {"base": "Se", "second": "Te", "second_percent": 5, "third": "As", "third_percent": 12, "fourth": "Sb", "fourth_percent": 31}, "nominal_atomic_percent": {"As": 12.0, "Sb": 31.0, "Se": 52.0, "Te": 5.0}, "method": "One cell of this glass, which learned potentials quenched from the melt and DFT then relaxed. One cell's values scatter about the glass's. The melts were cooled under a load, which was chosen to bring six trial glasses near their measured densities. So fast a quench leaves more disorder than a real glass has, and the composition may really crystallise or unmix. VASP then calculated the cells in r²SCAN+rVV10 at one k-point, without spin. A learned potential proposes how the ions follow a strain or a field, and directions in which it slides are pinned. That can leave one cell's modulus a fifth too high. The moduli are Voigt's averages, an upper bound. Neighbours are counted within 0.4 Å of the sum of their covalent radii but not across four-membered rings, and their means are over the atoms. The mean bond length averages each kind of bond's median. The formation energy is from the elements' crystals and molecules, with no correction. The electrons' responses are plain r²SCAN's. The spectrum is of independent electrons on a finer mesh, with the empty bands raised by HSE06's shift. Tauc's line is fitted where α is 100,000 to 400,000 per cm. The index is at 1550 nm, from that spectrum alone. The index leaves out the defects' absorption, below the Tauc gap or under 0.25 eV in r²SCAN. A nearly gapless cell's index can be a fifth from the others'.", "check_against_measurements": {"summary": "Against measurements on chalcogenide films and glasses, this method's mean error, and its root-mean-square error in a change, were: density 3% low and 4% (32 cases, and 1 with no value); Young's modulus 14% low and 20% (32 cases); index 7% high and 11% (18 cases); dielectric constant κ 4% high and 24% (8 cases, and 2 with no value); Tauc gap 22% low and 29% (27 cases). Over amorphous materials of all sorts, they were 1% high and 2% for 50 bond lengths, and 1% high and 13% for 53 coordination numbers. Between like materials the Tauc gap did no better than predicting no change. There were too few cases to judge dielectric constant κ. No formation energy or thermal conductivity was compared.", "properties": {"density": {"bar": "met", "least_change_taken_as_resolved": "10%"}, "Young's modulus": {"bar": "missed, with an error in a change of 20%, against a bar of 13% and 44% for predicting no change", "least_change_taken_as_resolved": "22%"}, "refractive index": {"bar": "missed, with an error in a change of 11%, against a bar of 3.5% and 22% for predicting no change", "least_change_taken_as_resolved": "13%"}, "mean bond length": {"bar": "missed, with an error in a change of 2.7% among films, against a bar of 2% and 22% for predicting no change", "least_change_taken_as_resolved": "4%"}, "mean coordination number": {"bar": "missed, with an error in a change of 13% (15% among films), against a bar of 10% and 69% for predicting no change", "least_change_taken_as_resolved": "17%"}}, "failed": {"Tauc gap, between like materials": "an error in a change of 29%, against a bar of 9% and 24% for predicting no change"}}, "atoms_in_the_cell": {"As": 12, "Sb": 32, "Se": 53, "Te": 5}, "density_g_per_cm3": 5.114, "youngs_modulus_gpa": 16.828, "mean_coordination": 2.529, "mean_bond_length_angstrom": 2.62, "formation_energy_ev_per_atom": -0.132, "static_dielectric_constant": 23.368, "refractive_index": 3.298, "tauc_gap_ev": 1.284, "bulk_modulus_gpa": 15.32, "shear_modulus_gpa": 6.389, "electronic_dielectric_constant": 10.126, "hse06_gap_between_levels_at_gamma_ev": 1.416, "failures": [], "structure_from_the_learned_potential": {"cubic_cell_side_angstrom": 14.51, "positions_angstrom": {"As": [[14.297, 9.814, 0.056], [5.222, 4.052, 8.21], [3.125, 11.797, 8.241], [8.427, 9.062, 3.913], [0.816, 0.318, 12.988], [9.89, 12.608, 8.31], [11.624, 12.453, 6.524], [13.901, 9.08, 11.194], [11.687, 14.012, 12.823], [0.654, 10.795, 12.431], [4.407, 11.443, 10.355], [11.046, 11.541, 10.259]], "Sb": [[11.525, 6.735, 4.823], [13.897, 2.917, 10.929], [5.871, 6.623, 2.698], [3.693, 12.221, 14.009], [11.844, 4.869, 8.109], [8.956, 6.946, 9.646], [10.32, 0.715, 8.002], [10.227, 12.114, 3.24], [11.942, 8.646, 8.15], [11.212, 3.791, 2.752], [5.413, 4.158, 12.088], [6.155, 1.002, 0.318], [8.112, 1.027, 11.166], [0.68, 0.579, 2.177], [1.65, 7.52, 11.147], [9.744, 4.388, 12.729], [1.901, 6.161, 1.736], [6.782, 11.76, 1.868], [4.753, 2.712, 3.819], [1.807, 4.923, 6.99], [4.653, 8.482, 0.814], [8.211, 2.033, 4.987], [3.165, 9.278, 4.645], [1.344, 12.655, 5.306], [2.366, 2.449, 13.688], [13.869, 9.714, 3.499], [7.69, 10.209, 11.185], [13.843, 2.144, 5.584], [11.799, 7.008, 0.905], [6.458, 13.369, 7.284], [7.039, 7.433, 13.569], [4.863, 8.369, 8.876]], "Se": [[9.335, 12.144, 11.872], [1.323, 3.006, 1.488], [8.227, 11.322, 4.74], [3.561, 3.007, 6.809], [9.553, 6.071, 7.235], [13.823, 12.352, 3.679], [13.172, 1.335, 13.474], [1.937, 0.58, 4.469], [3.907, 13.957, 7.552], [7.405, 1.141, 8.039], [6.231, 8.401, 4.597], [8.526, 9.392, 8.851], [2.285, 8.383, 8.784], [6.484, 12.536, 9.826], [14.201, 7.484, 14.002], [11.482, 3.423, 5.88], [6.28, 11.973, 13.78], [5.424, 6.366, 7.287], [11.598, 9.366, 4.787], [3.649, 5.709, 3.706], [2.656, 9.452, 12.595], [6.663, 4.139, 4.901], [9.254, 2.16, 2.523], [3.719, 4.075, 10.082], [12.484, 12.892, 0.343], [12.922, 1.33, 3.201], [6.286, 0.513, 4.135], [3.616, 6.315, 14.278], [11.877, 4.488, 0.159], [9.21, 8.362, 12.598], [11.486, 7.231, 10.321], [0.048, 3.427, 8.295], [7.874, 5.115, 14.364], [0.739, 9.35, 5.679], [10.703, 1.626, 10.348], [5.781, 6.877, 11.414], [13.902, 10.134, 9.005], [13.479, 6.735, 7.225], [3.301, 11.726, 3.798], [8.759, 13.367, 1.507], [3.736, 14.425, 0.879], [5.473, 1.328, 12.339], [4.667, 10.366, 7.006], [3.338, 13.183, 11.597], [5.366, 3.254, 1.266], [13.381, 6.513, 2.915], [0.977, 0.915, 10.669], [0.862, 4.292, 12.506], [0.663, 4.414, 4.749], [12.886, 12.897, 11.047], [8.178, 9.55, 1.549], [10.512, 14.01, 4.991], [2.25, 8.794, 2.061]], "Te": [[9.284, 1.8, 13.721], [9.497, 6.185, 2.864], [13.262, 14.204, 7.545], [11.768, 10.503, 14.296], [7.738, 3.761, 10.488]]}}, "structure_relaxed_by_dft": {"cubic_cell_side_angstrom": 14.618, "positions_angstrom": {"As": [[14.484, 9.856, 0.106], [5.229, 4.114, 8.31], [3.186, 11.798, 8.299], [8.424, 9.193, 3.746], [0.85, 0.246, 12.942], [9.984, 12.782, 8.417], [11.7, 12.597, 6.619], [14.005, 9.065, 11.322], [11.805, 14.036, 12.98], [0.674, 10.801, 12.54], [4.458, 11.483, 10.456], [11.127, 11.608, 10.342]], "Sb": [[11.672, 6.878, 4.819], [13.986, 2.904, 10.998], [5.987, 6.554, 2.743], [3.773, 12.319, 14.036], [11.909, 4.948, 8.135], [8.983, 7.057, 9.637], [10.513, 0.781, 8.121], [10.29, 12.282, 3.296], [12.021, 8.717, 8.238], [11.238, 3.925, 2.798], [5.473, 4.238, 12.177], [6.17, 1.001, 0.354], [8.202, 1.06, 11.251], [0.583, 0.521, 2.168], [1.698, 7.574, 11.222], [9.769, 4.486, 12.824], [2.009, 6.075, 1.786], [6.827, 11.975, 1.818], [4.805, 2.694, 3.885], [1.762, 4.919, 7.105], [4.708, 8.463, 0.914], [8.321, 2.099, 4.99], [3.15, 9.265, 4.726], [1.428, 12.732, 5.305], [2.366, 2.399, 13.758], [13.938, 9.886, 3.594], [7.78, 10.291, 11.302], [13.907, 2.194, 5.558], [11.976, 7.059, 0.796], [6.537, 13.495, 7.387], [7.034, 7.481, 13.627], [4.85, 8.442, 8.919]], "Se": [[9.455, 12.204, 11.994], [1.269, 2.928, 1.441], [8.167, 11.452, 4.62], [3.56, 3.055, 6.907], [9.668, 6.24, 7.206], [13.91, 12.516, 3.805], [13.342, 1.272, 13.506], [1.923, 0.548, 4.405], [3.934, 13.969, 7.654], [7.391, 1.139, 8.15], [6.314, 8.406, 4.584], [8.637, 9.555, 8.938], [2.269, 8.491, 8.845], [6.522, 12.574, 9.932], [14.401, 7.504, 14.128], [11.569, 3.482, 5.894], [6.365, 12.235, 13.813], [5.466, 6.416, 7.366], [11.719, 9.524, 4.962], [3.762, 5.67, 3.78], [2.733, 9.481, 12.688], [6.69, 4.15, 4.995], [9.266, 2.321, 2.53], [3.744, 4.144, 10.191], [12.603, 12.913, 0.43], [12.965, 1.411, 3.185], [6.417, 0.518, 4.199], [3.676, 6.31, 14.408], [11.918, 4.479, 0.179], [9.251, 8.309, 12.635], [11.532, 7.23, 10.363], [14.536, 3.455, 8.354], [7.8, 5.117, 14.406], [0.751, 9.474, 5.752], [10.82, 1.671, 10.493], [5.777, 6.934, 11.455], [13.969, 10.21, 9.175], [13.575, 6.818, 7.28], [3.289, 11.693, 3.755], [8.906, 13.452, 1.422], [3.719, 14.524, 0.804], [5.563, 1.393, 12.467], [4.748, 10.4, 7.027], [3.393, 13.292, 11.626], [5.331, 3.232, 1.337], [13.504, 6.684, 2.874], [0.982, 0.932, 10.635], [0.88, 4.276, 12.581], [0.657, 4.466, 4.833], [12.997, 12.866, 11.254], [8.072, 9.708, 1.397], [10.453, 14.128, 5.135], [2.273, 8.703, 2.14]], "Te": [[9.418, 1.869, 13.762], [9.625, 6.403, 2.848], [13.314, 14.338, 7.715], [11.913, 10.505, 14.568], [7.8, 3.783, 10.552]]}}, "run_times": ["melt and quench on a learned NEP in LAMMPS, and an anneal on PET-MAD-S 1.6, 6 runs (98 to 102 atoms): 1,132 to 1,715 s each on 4 vCPUs (AMD EPYC).", "r²SCAN+rVV10 relaxation in VASP, 6 runs (98 to 102 atoms): 338 to 1,328 s each on 16 vCPUs (AMD EPYC).", "r²SCAN response to a field in VASP, 4 runs (98 to 102 atoms): 1,167 to 1,366 s each on 16 vCPUs (AMD EPYC, Intel Xeon).", "r²SCAN+rVV10 force constants in VASP, 4 runs (98 to 102 atoms): 364 to 482 s each on 16 vCPUs (AMD EPYC, Intel Xeon).", "r²SCAN+rVV10 elastic constants in VASP, 6 runs (98 to 102 atoms): 651 to 1,120 s each on 16 vCPUs (AMD EPYC, Intel Xeon).", "HSE06 levels in VASP, 4 runs (98 to 102 atoms): 163 to 256 s each on 16 vCPUs (AMD EPYC, Intel Xeon).", "r²SCAN optical spectrum in VASP, 4 runs (98 to 102 atoms): 369 to 708 s each on 16 vCPUs (AMD EPYC, Intel Xeon)."]}